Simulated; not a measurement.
{"formula": "CaIr2O6", "space_group": "P-31m", "property": "magnetic ordering temperature, exchange couplings and magnons", "method": {"name": "r²SCAN linear response, with a classical Monte Carlo", "program": "The DFT code and UppASD 6.0.2"}, "notes": ["These values belong to the calculated collinear order, which may well not be the real one, and another order would have others.", "The spins are turned slightly, with all the electrons free to relax, and the energy is mapped on E = −Σ J e·e over pairs of unit vectors, so a positive J favours parallel spins.", "The Curie–Weiss temperature is much rougher than an ordering temperature, and can have the wrong sign where couplings compete.", "A coupling's neighbours are the number of such pairs that an atom of its first site has, on average.", "With the same couplings, quantum spins S would have mean-field and Curie–Weiss temperatures (S + 1)/S times as large as these classical ones.", "The values leave out spin–orbit coupling.", "The remaining notes are on the crystal's structure and ground state.", "The magnetic orders were compared without spin–orbit coupling, which is strong on Ir, and can change which is lowest.", "r²SCAN can choose the wrong magnetic order, or give one to a crystal that really has none."], "caution": "Some of these results are doubtful; see the notes after them.", "values": {"neel_temperature_K": 151, "mean_field_temperature_K": 457, "curie_weiss_temperature_K": 184, "model_keeps_the_order": true, "magnon_bandwidth_meV": 264, "fastest_magnon_speed_km_per_s": 33, "mean_spins_with_what_they_induce_μB": {"Ir": 1.75}, "chief_couplings": [{"pair": "Ir–Ir", "distance_Å": 3.01, "neighbours": 2, "spins": "parallel", "J_meV": 61.9}, {"pair": "Ir–Ir", "distance_Å": 3.01, "neighbours": 1, "spins": "opposed", "J_meV": 16.1}, {"pair": "Ir–Ir", "distance_Å": 5.21, "neighbours": 2, "spins": "parallel", "J_meV": -22.9}, {"pair": "Ir–Ir", "distance_Å": 5.21, "neighbours": 4, "spins": "opposed", "J_meV": 1.2}, {"pair": "Ir–Ir", "distance_Å": 5.77, "neighbours": 2, "spins": "opposed", "J_meV": -1.4}, {"pair": "Ir–Ir", "distance_Å": 5.77, "neighbours": 4, "spins": "half opposed", "J_meV": 0.0}, {"pair": "Ir–Ir", "distance_Å": 6.02, "neighbours": 2, "spins": "opposed", "J_meV": -30.7}, {"pair": "Ir–Ir", "distance_Å": 6.02, "neighbours": 1, "spins": "opposed", "J_meV": -1.3}, {"pair": "Ir–Ir", "distance_Å": 7.96, "neighbours": 2, "spins": "parallel", "J_meV": 5.7}, {"pair": "Ir–Ir", "distance_Å": 7.96, "neighbours": 4, "spins": "half opposed", "J_meV": 0.0}, {"pair": "Ir–Ir", "distance_Å": 9.03, "neighbours": 4, "spins": "opposed", "J_meV": 4.1}, {"pair": "Ir–Ir", "distance_Å": 9.03, "neighbours": 2, "spins": "parallel", "J_meV": 0.0}, {"pair": "Ir–Ir", "distance_Å": 10.43, "neighbours": 2, "spins": "parallel", "J_meV": -3.8}, {"pair": "Ir–Ir", "distance_Å": 10.43, "neighbours": 4, "spins": "parallel", "J_meV": 0.0}]}, "structure": {"cell": {"a": 5.214, "c": 4.92}, "sites": [["Ca", "1a", 0, 0, 0], ["Ir", "2d", "1/3", "2/3", 0.5], ["O", "6k", 0.3651, 0, 0.2882]], "relaxed_in": "r²SCAN", "starting_structure": "a calculated one, made by putting other elements into a structure from the Materials Project or the Crystallography Open Database and relaxing it with the learned potential PET-OMat"}, "ground_state": {"method": "r²SCAN", "program": "dft", "energy_above_hull_meV_per_atom": null, "magnetic_order": "antiferromagnetic", "kind_of_order_is_decided_in_this_method": false}, "notes_on_the_results": {"notes": ["In this calculation it is an insulator, with a gap of 0.50 eV. That is judged on a k-mesh, between whose points so narrow a gap may close. The moment on O (0.28 μB) counts as induced, and not as a spin. Induced moments are by Hirshfeld's partitioning.", "All of one atom's couplings add up to: Ir +119 meV. In such a sum each counts as positive where it favours this order. The model fades them out between 7 and 14 Å, and each sum is of the faded ones, though the chief couplings are given whole. Pairs that the crystal's symmetry relates have different couplings in this order, which no Heisenberg model on a rigid lattice would give. One cause may be that the order strains the cell, so that the pairs' lengths differ from those listed by up to 0.12 Å. The couplings are therefore averaged, and then add up to: Ir +118 meV. In the model, parallel spins lie 35 meV per spin above this order, with the structure held.", "In the model this order is stable against every small turn, so no spiral, canting or other order lies lower. That is for the averaged couplings. With those that were calculated, a small turn lowers this order's energy. But the DFT code, with all the couplings that its k-mesh gives and none faded out, warned that the order is unstable. So it is doubtful that the order holds, though the model keeps it.", "In one direction its order has next to no stiffness, since its layers or chains are hardly coupled or since couplings cancel, and a lone layer or chain of such spins never quite orders. So the Monte Carlo's figure is only an estimate: the temperature at which the order spreads across the finite sample that was simulated, or across one of its layers. Whether and where the real crystal orders would depend on its anisotropy and on quantum fluctuations, which are left out. Couplings that oppose this order cancel 41% of those that favour it. The Monte Carlo's figure is sensitive to errors in that share.", "The magnons are from linear spin-wave theory without anisotropy. The long waves' speed in the slowest direction couldn't be settled.", "The response is on a k-mesh of 147 points, with a smearing of 0.05 eV.", "Moments on 4d and 5d elements, here Ir, often shrink when they're turned far, which this model leaves out.", "The remaining notes are on the crystal's structure and ground state.", "The energy above the hull isn't given, since it didn't pass our checks.", "The ground state's band gap isn't given, since it didn't pass our checks.", "Another structure of this formula, one built by analogy with a form of CaTa₂O₆, in space group Pnma, lies 11 meV per atom below the crystal.", "The magnetic order is undecided, since the states that were compared may fill their orbitals differently.", "In its magnetic order, a distortion strains the crystal by up to 1.4% and shifts atoms by up to 0.02 Å, which is averaged out in the structure that is given.", "Without a U, the gap in r²SCAN of a compound with moments on an open d shell can be several times too narrow.", "By the formula's charges, its Ir has four 5d electrons, and in an octahedron spin–orbit coupling usually leaves such an ion with no moment (J = 0). So the real crystal may well have no moments on Ir, and no order of them. In our tests K₂OsBr₆ and Ba₂YIrO₆ kept their moments even with the coupling, though both are really non-magnetic (Warzanowski et al., doi:10.1103/PhysRevB.108.125120, 2023; and Hammerath et al., arXiv:1707.06027, 2017)."]}, "run_times": {"this_property": ["r²SCAN single point (18 atoms, 75 k-points, spin-polarised, light settings): 6 s on 16 vCPUs (AMD EPYC).", "r²SCAN single point with exchange couplings (18 atoms, 147 k-points, spin-polarised): 5.1 min on 16 vCPUs (Intel Xeon).", "UppASD, classical Heisenberg Monte Carlo temperature scan with the model's ground state and spin waves (4 spins and 382 couplings per cell, supercells of some thousands of spins): 5.3 min on 2 vCPUs (AMD EPYC).", "Together these used 93 vCPU-minutes."]}}